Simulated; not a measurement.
{"formula": "Cs3K(TeO3)2", "space_group": "P-3m1", "property": "Bader charges", "method": {"name": "r²SCAN+rVV10, with Bader's analysis of the density", "program": "our DFT code", "known_error": "In our tests on over 100 crystals, our DFT code's and VASP's mean charges of an element differed by 0.01 e in the median, and by about 0.3 e at most, in perchlorates, where our DFT code's match a calculation with all the electrons."}, "notes": ["A Bader charge is not an oxidation state: in a salt it's usually smaller, and in an alloy it also counts how the atoms share the space.", "Our own script averages the atoms' charges, and gives any maximum of the density on a bond between two like atoms of a non-metal or metalloid to those atoms.", "The values leave out spin–orbit coupling.", "The remaining notes are on the crystal's structure and ground state.", "The gap in r²SCAN+rVV10 is typically 20 to 30% too narrow, by our tests."], "values": {"mean_charges_e": {"Cs": 0.85, "K": 0.88, "Te": 2.1, "O": -1.27}, "mean_basin_volumes_Å3": {"Cs": 35.6, "K": 18.7, "Te": 26.4, "O": 18.3}}, "structure": {"cell": {"a": 6.52, "c": 7.823}, "sites": [["Cs", "1a", 0, 0, 0], ["Cs", "2d", "1/3", "2/3", 0.3565], ["K", "1b", 0, 0, 0.5], ["Te", "2d", "1/3", "2/3", 0.8233], ["O", "6i", 0.1869, 0.8131, 0.7155]], "relaxed_in": "r²SCAN+rVV10", "starting_structure": "a calculated one, made by putting other elements into a structure from the Materials Project or the Crystallography Open Database and relaxing it with the learned potential PET-OMat"}, "ground_state": {"method": "r²SCAN+rVV10", "program": "our DFT code", "energy_above_hull_meV_per_atom": 0, "magnetic_order": "none"}, "notes_on_the_results": {"notes": ["The remaining notes are on the crystal's structure and ground state.", "The crystal's relaxation began in space group C2/m with 12 atoms in the primitive cell, and ended within 0.03 Å of the higher symmetry of space group P-3m1."]}, "run_times": {"this_property": ["Our DFT code, r²SCAN+rVV10 single point with Bader charges (12 atoms, 144 k-points): 12 s on 16 vCPUs (AMD EPYC)."]}}